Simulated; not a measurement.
{"material": "amorphous Hf₄₆Zr₂₉Ba₂₅ oxide", "nominal_atomic_percent": {"Ba": 9.09, "Hf": 16.73, "O": 63.64, "Zr": 10.55}, "how_its_cells_were_made": "The learned potential PET-MAD-S 1.6 cooled 6 melts of about 100 atoms (starting temperature 4500 K) at 99 K/ps, with its pressure corrected to DFT's, to 45% of their starting temperature, and then to 300 K in a few ps. VASP, in r²SCAN+rVV10 without spin, then relaxed each glass's atoms and volume at 0 K. Springs kept the hot anions from pairing. So fast a quench leaves more disorder than a real glass has, and the composition may really crystallise or unmix.", "cell": "Number 5 of 6. One cell's values scatter about the glass's.", "atoms_in_the_cell": {"Ba": 9, "Hf": 17, "O": 65, "Zr": 11}, "structure": {"method": "A learned potential's quench, last relaxed in r²SCAN+rVV10 by our DFT code.", "cubic_cell_side_angstrom": 11.453, "positions_angstrom": {"Ba": [[10.92, 6.41, 1.89], [5.07, 6.56, 5.74], [8.95, 0.14, 6.82], [4.63, 11.25, 8.49], [10.97, 2.15, 3.93], [11.35, 5.35, 9.2], [6.61, 5.16, 2.49], [1.12, 0.53, 9.77], [10.69, 9.25, 4.87]], "Hf": [[3.87, 2.02, 4.49], [7.68, 8.95, 2.97], [0.43, 5.97, 5.74], [1.25, 3.09, 0.69], [4.61, 2.43, 1.42], [6.88, 2.53, 5.53], [7.68, 11.17, 10.8], [2.49, 4.95, 3.58], [7.71, 5.73, 10.12], [10.2, 10.64, 1.44], [1.8, 8.76, 7.98], [5.14, 10.68, 1.57], [7.23, 2.33, 9.14], [5.84, 10.39, 5.2], [4.29, 3.56, 9.91], [3.05, 3.64, 7.01], [9.54, 2.95, 0.47]], "O": [[0.25, 9.52, 9.12], [1.99, 1.11, 3.82], [0.75, 4.47, 4.35], [8.47, 1.74, 10.6], [11.07, 7.71, 11.01], [6.26, 10.92, 3.21], [10.41, 6.69, 4.44], [4.7, 8.72, 4.35], [6.59, 0.55, 6.02], [2.99, 2.59, 8.73], [4.04, 6.25, 2.75], [9.7, 10.63, 10.79], [1.92, 9.8, 4.1], [1.88, 7.3, 9.48], [2.04, 7.49, 1.32], [1.84, 4.9, 1.54], [2.35, 10.56, 7.33], [3.33, 3.18, 2.81], [2.41, 1.98, 6.08], [7.28, 0.24, 8.92], [7.88, 2.63, 7.3], [6.02, 8.69, 1.7], [8.94, 6.96, 9.16], [7.95, 3.13, 1.69], [3.17, 2.53, 11.42], [3.32, 9.7, 1.77], [1.06, 1.24, 1.17], [7.76, 7.08, 3.71], [11.27, 11.05, 3.03], [9.61, 8.9, 2.35], [8.01, 10.7, 1.44], [5.41, 1.89, 9.78], [11.43, 0.16, 5.9], [5.7, 10.32, 11.07], [4.31, 4.9, 8.16], [7.49, 6.86, 6.65], [3.59, 7.8, 7.55], [9.58, 1.17, 1.64], [7.24, 6.67, 0.31], [6.07, 7.15, 9.26], [7.52, 4.43, 4.91], [5.77, 2.32, 3.46], [4.12, 0.07, 5.09], [8.36, 1.62, 4.33], [10.96, 3.67, 1.69], [1.96, 6.84, 4.32], [4.91, 4.33, 0.6], [2.97, 5.15, 10.4], [0.64, 7.79, 6.69], [3.76, 0.68, 1.99], [4.98, 2.69, 6.17], [10.17, 5.34, 6.64], [4.21, 7.46, 11.06], [6.5, 4.21, 9.6], [6.12, 1.07, 0.97], [0.66, 10.15, 0.7], [6.04, 9.4, 7.02], [0.02, 2.96, 10.62], [1.53, 4.91, 7.15], [7.72, 9.14, 10.11], [9.17, 4.64, 10.85], [2.72, 9.82, 9.97], [9.18, 9.24, 7.8], [3.58, 4.41, 5.12], [7.87, 9.7, 4.78]], "Zr": [[7.42, 8.32, 7.97], [6.1, 8.26, 11.16], [8.7, 5.96, 5.37], [3.42, 5.94, 0.79], [1.89, 11.44, 5.59], [7.63, 1.25, 2.5], [1.59, 8.66, 11.12], [1.82, 11.19, 2.32], [9.93, 8.82, 9.74], [3.08, 8.28, 3.29], [3.86, 6.65, 9.11]]}}, "density": {"method": "The volume that VASP's r²SCAN+rVV10 gave after the learned potential's quench.", "known_error": "It was 4% from the measured density (root mean square) in 45 oxide glasses and dense films.", "g_per_cm3": 6.98}, "thermal_conductivity": {"method": "Calculated by the harmonic theory of Allen and Feldman, in r²SCAN+rVV10 without spin, by our plane-wave PAW DFT code. That relaxed the cell's atoms again at its volume, to 0.003 eV/Å, and found its force constants by perturbation theory, at 500 eV and Γ. They were interpolated to 4×4×4 wavevectors, with the long-ranged forces of the Born charges. A mode's diffusivity sums its couplings to the others by the heat flux, and we gave that sum's delta function a Gaussian's standard deviation of 1 meV, which is four spacings of the lower half of the modes. The modes have Bose–Einstein statistics, and the structure is frozen at every temperature. Anharmonicity, the long free paths of sound waves, any electrons' heat and a film's interfaces are left out.", "known_error": "It usually reads low, and it failed its check on films. For about 55 bulk oxide glasses at room temperature, it gave a median 0.8 of the measured value, and 0.65 to 1.1 for eight in ten. About a quarter of those were measured as diffusivities, which we multiplied by our own heat capacities. For 19 oxide and nitride films the median was 0.8 too, but that range was 0.5 to 1.6, and it predicted the changes between one laboratory's films no better than assuming none. In–Zn and In–Ga–Zn oxides read 0.45 to 0.75, and no oxide of Hf or Zr could be checked. Other temperatures are nearly unchecked, and the cold values can be much lower still, as Si₃N₄'s was at 100 K.", "cautions": ["Some of these results are doubtful; see the notes after them."], "at_300_k_w_per_m_k": 0.675, "along_x_y_and_z_at_300_k_w_per_m_k": [0.691, 0.709, 0.626], "by_temperature_w_per_m_k": {"100 K": 0.363, "150 K": 0.484, "200 K": 0.571, "250 K": 0.633, "300 K": 0.675, "400 K": 0.728, "500 K": 0.756, "600 K": 0.773}, "notes_on_the_results": {"cautions": ["In this cell, some interpolated modes away from Γ are imaginary, and are left out."]}}, "dielectric_response": {"method": "Perturbation theory in r²SCAN+rVV10 by our DFT code, on a shifted 2×2×2 mesh, with the ions' part from the harmonic modes at Γ. One soft mode can dominate that part in a cell.", "known_error": "These weren't themselves checked against measurements. In 356 oxide cells both constants were a median 2% above those of a method in VASP, whose static constant erred by about 25% against measured oxides. That one was 1.6 to 1.8 times too high for five of nine films with much La or Zr, and only 0.4 to 0.6 of the four highest measured constants, those of Nb₂O₅, SrTa₂O₆, LaLuO₃ and a bismuth borate.", "electronic_dielectric_constant": 3.99, "static_dielectric_constant": 21.4, "mean_born_charges_e": {"Ba": 2.81, "Hf": 4.8, "O": -2.47, "Zr": 4.86}}, "run_times": ["r²SCAN+rVV10 relaxation, perturbation theory with a field and Allen–Feldman sums in our DFT code (102 atoms): 789 s on 16 vCPUs (AMD EPYC)."]}